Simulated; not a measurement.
{"what": "The passage of one In atom through monolayer h-BN with a single B vacancy, at 6% biaxial tension.", "series": ["Metals through monolayer h-BN with a single B vacancy, at 6% biaxial tension (the metal changes)", "In through monolayer h-BN with a single B vacancy, under biaxial tension (the strain changes)"], "method": "Plane-wave PAW DFT in our DFT code, with a smooth cutoff about 510 eV, Gaussian smearing of 0.01 eV, a dipole correction and a search for lower electronic states at each minimum and top. Structures, and every value that names no other method, are from r²SCAN+rVV10 on Γ alone, at its own lattice constant. The values of HSE06+rVV10, rev-vdW-DF2, RPBE are single points at those structures, and not their own minima or saddles. HSE06's rVV10 has our DFT code's own fitted damping. RPBE has no dispersion. The periodic cell is neutral, with one guest, and the sheet free-standing, with no substrate, metal film or field. Energies are static, with no zero-point or thermal terms, and with collinear spin and no spin–orbit coupling.", "search": "The learned potential PET-MAD-S 1.6 proposed the structures: it dropped the atom on up to ten spots of each face (or of one, where they're alike) and put it at 16 random places in the sheet, all within 2.3 Å of the defect's middle, and relaxed 1 way through, of which 1 had its minima relaxed in DFT. The minima and tops given here were then relaxed in r²SCAN+rVV10, with every atom free and the cell fixed, the tops by a climbing elastic band. The atom was also dropped into the widest channel in r²SCAN+rVV10 itself. The path is the lowest over all those hops, which may be joined through copies by symmetry. Hops that looked far lower than the highest weren't climbed. No path was tried on which the atom stays behind in place of one of the sheet's, so a lower route may exist.", "lab_check": "The barriers are unchecked, as we found no measured one for a metal's passage through a known opening. Against related measurements, mostly on supported sheets or bulk crystals, r²SCAN+rVV10 missed two of our marks. Taking a top under the free atom's energy plus 0.3 eV as passable, it gave 4 of 5 reported outcomes (3 of them inferred with DFT's help), but not the only one that was blocked, Au at bilayer silica. For K on graphene it gave a binding 46% (0.46 eV) stronger, and a height just over 7% lower, than those on graphite, against marks of 25% and 7%. It met our marks on 6 bond lengths in graphene's holes (1.2% off on average; 4 are EXAFS fits of N-doped carbon powders) and on adatoms' sites and magnetism (5 of 6 right, but not Co's site).", "known_errors": "The search can miss a lower path or minimum. A second one, with other random starts and twice the effort, moved 5 of 58 random cases' barriers by over 0.1 eV: one down by 0.4 eV (53%), and four up by 8 to 14%. Another learned potential led DFT to a barrier over 0.1 eV lower in 2 of 27 (by 4 to 5%), and to such a deeper minimum in 1 of 28 (by 7% of its binding). Cells about twice as large moved 10 barriers by 0.05 eV on average (1.5% of their mean, but 45% of the smallest), and their binding energies by up to 7%, though the cases that depend most on the k-mesh weren't among them. In 4 cases VASP, on the same structures, differed by up to 0.02 eV in the barrier (at most 8%) and up to 0.13 eV in the binding energy (29% of that one).", "definitions": "A minimum counts if the guest has pulled none of the sheet's atoms from its place and lies within 3.1 Å of the defect's axis, or else only where no other was found. A landing is the lowest such one that an atom dropped from that side relaxed into, which can lie within the sheet, or at which the proposed paths stopped at over 0.5 Å from the middle on that side, if the way from there has the same top. A barrier is the path's top over that landing, so it leaves out the energy to get away again afterwards. The binding energy is the free atom's and the empty sheet's, less that of the deepest minimum that counts, which needn't lie on the path. A height is over the sheet's middle plane, as that lies about the atom. The solid metal is tetragonal In.", "empty_sheet": {"cell": "N36B35", "unstrained_lattice_constant_A": 2.499, "faces_are_alike": true, "widest_straight_channel_radius_to_the_nuclei_A": 1.88, "buckling_A": 0.0, "cell_moment_muB": {"r²SCAN+rVV10": 1.0, "HSE06+rVV10": 1.0, "rev-vdW-DF2": 1.0, "RPBE": 1.0}, "highest_filled_and_lowest_empty_level_from_the_upper_vacuum_eV": {"r²SCAN+rVV10": [-6.23, -4.73], "HSE06+rVV10": [-6.78, -4.36]}, "about": "This is the lowest form that was found from starts near the plain cut. One whose atoms have hopped to other sites could be lower.", "largest_move_as_the_opening_relaxed_A": 0.36}, "free_atom_moment_muB": {"r²SCAN+rVV10": 1.0, "HSE06+rVV10": 1.0, "rev-vdW-DF2": 1.0, "RPBE": 1.0}, "outcome": "A negative barrier means that those single points put the top's structure under the landing's, so that they show no barrier at that structure. In r²SCAN+rVV10 the opening holds the atom 6.7 eV more tightly than the perfect sheet does, so getting away costs more than passing.", "energies": {"barrier_from_above_eV": {"r²SCAN+rVV10": 0.0, "HSE06+rVV10": -0.01, "rev-vdW-DF2": 0.01, "RPBE": 0.03}, "binding_energy_eV": {"r²SCAN+rVV10": 7.13, "HSE06+rVV10": 7.56, "rev-vdW-DF2": 6.91, "RPBE": 5.84}, "top_over_the_free_atom_eV": {"r²SCAN+rVV10": -7.12, "HSE06+rVV10": -7.56, "rev-vdW-DF2": -6.9, "RPBE": -5.82}, "deepest_minimum_over_the_solid_metal_eV": {"r²SCAN+rVV10": -4.48}, "top_over_the_solid_metal_eV": {"r²SCAN+rVV10": -4.48}, "deepest_minimum_over_an_adatom_on_the_perfect_sheet_eV": {"r²SCAN+rVV10": -6.74, "HSE06+rVV10": -7.2, "rev-vdW-DF2": -6.55, "RPBE": -5.91}, "top_over_an_adatom_on_the_perfect_sheet_eV": {"r²SCAN+rVV10": -6.74, "HSE06+rVV10": -7.21, "rev-vdW-DF2": -6.54, "RPBE": -5.89}}, "agreement": {"barrier_from_above": "The 4 functionals span 0.04 eV, and differ in sign.", "binding_energy": "The 4 functionals span 1.72 eV (24% of r²SCAN+rVV10's value), and agree on the sign.", "top_over_the_free_atom": "The 4 functionals span 1.74 eV (24% of r²SCAN+rVV10's value), and agree on the sign."}, "landing_from_above": {"height_A": 0.27, "nearest_neighbours_A": {"N": [1.95, 1.95, 1.95]}, "guest_hirshfeld_moment_muB": 0.0, "guest_bader_charge_e": 1.61, "largest_move_of_a_sheet_atom_A": 0.1, "cell_moment_muB": {"r²SCAN+rVV10": 0.0, "HSE06+rVV10": 0.0, "rev-vdW-DF2": 0.0, "RPBE": 0.0}, "highest_filled_and_lowest_empty_level_from_the_upper_vacuum_eV": {"r²SCAN+rVV10": [-6.07, -1.84], "HSE06+rVV10": [-6.6, -1.72]}}, "top_of_the_path": {"height_A": -0.0, "nearest_neighbours_A": {"N": [1.95, 1.95, 1.95]}, "guest_hirshfeld_moment_muB": 0.0, "guest_bader_charge_e": 1.61, "largest_move_of_a_sheet_atom_A": 0.1, "cell_moment_muB": {"r²SCAN+rVV10": 0.0, "HSE06+rVV10": 0.0, "rev-vdW-DF2": 0.0, "RPBE": 0.0}, "highest_filled_and_lowest_empty_level_from_the_upper_vacuum_eV": {"r²SCAN+rVV10": [-6.13, -1.32], "HSE06+rVV10": [-6.67, -1.27]}, "energy_of_bending_the_sheet_alone_eV": 0.58}, "path": {"about": "From above to below, in r²SCAN+rVV10. Energies count from the landing from above, and the images' include the smearing's entropy.", "steps": [{"minimum_eV": 0.0, "height_A": 0.27, "nearest_neighbours_A": {"N": [1.95, 1.95, 1.95]}}, {"hop": "climbed", "top_eV": 0.0, "images_height_A": [0.27, 0.14, -0.0, -0.16, -0.27], "images_eV": [0.0, 0.0, 0.0, 0.0, 0.0], "images_cell_moment_muB": [0, 0, 0, 0, 0]}, {"minimum_eV": 0.0, "height_A": -0.27, "nearest_neighbours_A": {"N": [1.95, 1.95, 1.95]}}], "crosses_this_far_from_the_axis_A": 0.0}, "structures": {"about": "Cartesian positions in Å, from r²SCAN+rVV10, of the guest and of 24 of the sheet's atoms about its way.", "cell": [[15.896, 0.0, 0.0], [-7.948, 13.767, 0.0], [0.0, 0.0, 14.0]], "empty": ["N 1.64 -0.95 0.00", "B -1.37 2.37 0.00", "N -0.01 1.89 0.00", "N -1.35 3.90 0.00", "B 1.37 -2.38 0.00", "N 2.70 -3.12 0.00", "B 2.74 0.00 0.00", "N 4.05 -0.78 0.00", "B 1.37 2.37 0.00", "N 2.67 1.54 0.00", "B 0.00 4.64 0.00", "N 1.35 3.89 0.00", "B 4.01 -2.32 0.00", "B 3.99 2.30 0.00", "N -4.04 -0.78 0.00", "B -4.01 -2.32 0.00", "N -2.70 -3.11 0.00", "B -2.73 0.00 0.00", "N -1.63 -0.94 0.00", "B -3.99 2.31 0.00", "N -2.67 1.54 0.00", "B 0.00 -4.61 0.00", "B -1.36 -2.37 0.00", "N 0.00 -3.09 0.00"], "landing_from_above": ["In 0.00 0.00 0.31", "N 1.68 -0.97 0.08", "B -1.36 2.46 0.03", "N 0.00 1.94 0.09", "N -1.37 3.95 -0.01", "B 1.45 -2.41 0.03", "N 2.73 -3.16 -0.01", "B 2.81 -0.05 0.03", "N 4.10 -0.79 -0.01", "B 1.36 2.46 0.03", "N 2.68 1.55 0.03", "B 0.00 4.67 -0.01", "N 1.37 3.95 -0.01", "B 4.04 -2.34 -0.01", "B 3.99 2.30 0.01", "N -4.10 -0.79 -0.01", "B -4.04 -2.34 -0.01", "N -2.73 -3.16 -0.01", "B -2.81 -0.06 0.03", "N -1.68 -0.97 0.09", "B -3.99 2.30 0.01", "N -2.68 1.55 0.03", "B 0.00 -4.61 0.01", "B -1.45 -2.41 0.03", "N 0.00 -3.09 0.03"], "top_of_the_path": ["In 0.00 0.00 0.00", "N 1.69 -0.97 0.00", "B -1.36 2.47 0.00", "N 0.00 1.95 0.00", "N -1.37 3.95 0.00", "B 1.46 -2.41 0.00", "N 2.74 -3.16 0.00", "B 2.82 -0.06 0.00", "N 4.11 -0.79 0.00", "B 1.36 2.47 0.00", "N 2.68 1.55 0.00", "B 0.00 4.67 0.00", "N 1.37 3.95 0.00", "B 4.05 -2.34 0.00", "B 3.99 2.30 0.00", "N -4.11 -0.79 0.00", "B -4.05 -2.34 0.00", "N -2.74 -3.16 0.00", "B -2.82 -0.06 0.00", "N -1.69 -0.97 0.00", "B -3.99 2.30 0.00", "N -2.68 1.55 0.00", "B 0.00 -4.61 0.00", "B -1.46 -2.41 0.00", "N 0.00 -3.09 0.00"]}, "run_times": ["relaxation with r²SCAN+rVV10 in our DFT code (2 atoms): 4 s on 8 vCPUs (AMD EPYC).", "starting structures, relaxed by the learned potential PET-MAD-S 1.6 (71 atoms): 71 s on 4 vCPUs (AMD EPYC).", "r²SCAN+rVV10 relaxations in our DFT code, with searches for lower electronic states, 17 runs (71 to 72 atoms): 64 to 556 s each on 16 vCPUs (AMD EPYC, Intel Xeon).", "a search for resting places and paths, by the learned potential PET-MAD-S 1.6 (72 atoms): 145 s on 8 vCPUs (Intel Xeon).", "r²SCAN+rVV10 climbing elastic band in our DFT code, with a search for lower electronic states at its top, 2 runs (72 atoms): 80 to 176 s each on 16 vCPUs (AMD EPYC, Intel Xeon).", "single points in our DFT code, with searches for lower electronic states, by r²SCAN+rVV10, rev-vdW-DF2, RPBE, 4 runs (1 to 72 atoms): 62 to 274 s each on 16 vCPUs (AMD EPYC).", "HSE06+rVV10 single point in our DFT code, started from r²SCAN+rVV10's, with searches for lower electronic states, 2 runs (72 atoms): 17 to 24 s each on one H100.", "single points in our DFT code, with searches for lower electronic states, by r²SCAN+rVV10 (71 atoms): 54 s on 16 vCPUs (AMD EPYC).", "HSE06+rVV10 single point in our DFT code, started from r²SCAN+rVV10's, with searches for lower electronic states, 2 runs (1 to 71 atoms): 25 to 37 s each on one H200.", "r²SCAN+rVV10 relaxation of the solid metal in our DFT code (1 atoms): 18 s on 8 vCPUs (AMD EPYC)."]}